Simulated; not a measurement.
{"formula": "BaZnMo2O8", "space_group": "P-3m1", "property": "electric field gradients and quadrupole couplings", "method": {"name": "r²SCAN", "program": "dft", "known_error": "In our tests on 74 crystals, 83 quadrupole couplings of various elements lay typically 10% from the measured ones, and within 25% four times in five, though small ones can be far off."}, "notes": ["The gradients are for atoms at rest. Vzz is the tensor's principal value of largest size. A coupling is the size of eQVzz/h, for the isotope's tabulated quadrupole moment Q (Stone, IAEA, INDC(NDS)-0833, 2021). A site's number counts its element's sites in the structure's order.", "The remaining notes are on the crystal's structure and ground state.", "In a wide-gap oxide of Ti, V, Nb, Ta, Mo or W, the gap in r²SCAN is typically 0 to 15% below the measured edge of absorption, by our tests."], "values": {"sites": {"Ba": {"Vzz_1e21_V_per_m2": -20.1, "asymmetry": 0.0, "isotope": "137Ba", "quadrupole_coupling_size_MHz": 115, "highest_NQR_line_MHz": 57.4}, "Zn": {"Vzz_1e21_V_per_m2": -1.06, "asymmetry": 0.0, "Vzz_axis": "along c", "isotope": "67Zn", "quadrupole_coupling_size_MHz": 3.13, "highest_NQR_line_MHz": 0.939}, "Mo": {"Vzz_1e21_V_per_m2": 6.23, "asymmetry": 0.0, "isotope": "95Mo", "quadrupole_coupling_size_MHz": 3.31, "highest_NQR_line_MHz": 0.994}, "O1": {"Vzz_1e21_V_per_m2": 0.7, "asymmetry": 0.0, "isotope": "17O", "quadrupole_coupling_size_MHz": 0.433, "highest_NQR_line_MHz": 0.13}, "O2": {"Vzz_1e21_V_per_m2": 3.43, "asymmetry": 0.31, "isotope": "17O", "quadrupole_coupling_size_MHz": 2.12, "highest_NQR_line_MHz": 0.625}}}, "structure": {"cell": {"a": 5.728, "c": 7.118}, "sites": [["Ba", "1a", 0, 0, 0], ["Zn", "1b", 0, 0, 0.5], ["Mo", "2d", "1/3", "2/3", 0.2471], ["O", "2d", "1/3", "2/3", 0.0014], ["O", "6i", 0.1626, 0.8374, 0.3195]], "relaxed_in": "r²SCAN", "starting_structure": "a calculated one from the Alexandria database"}, "ground_state": {"method": "r²SCAN", "program": "dft", "energy_above_hull_meV_per_atom": 33, "magnetic_order": "none"}, "run_times": {"this_property": ["r²SCAN single point with electric field gradients (12 atoms, 243 k-points): 23 s on 4 vCPUs (AMD EPYC)."]}}